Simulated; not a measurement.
{"material": "amorphous Hf₂La₂O₇ on 4H-SiC", "family": "amorphous insulators on GaN and silicon carbide", "design": {"channel": "4H-SiC", "host": "Hf", "guest": "La", "share": 0.5, "nitrogen": 0}, "what": "one cell of amorphous Hf₂La₂O₇", "formula": "Hf18La18O63", "method": "Quenched from the melt with the learned potential PET-MAD, which also gave the vibrations, and relaxed with its cell in r²SCAN (our DFT code). The gap with vibrations is from one snapshot, so its difference from the gap at rest is noisy. A gap is at Γ. It passes over one filled level for every 20 anions, and up to as many empty ones that are spread over fewer than ten atoms. The optical permittivity is from r²SCAN in VASP.", "check_against_measurements": {"summary": "Barriers for holes were compared with 18 photoemission values from three groups, mostly of simple oxides on GaN. A change of insulator within one group's values was 0.63 eV off, against 1.03 eV for predicting no change, but among the metal oxides alone it was hardly better than predicting no change. Barriers for electrons failed the same check (1.6 eV off, no better than no change), and oxynitrides, the interface's own dipole and the other properties are unchecked.", "properties": {"barrier for holes": {"bar": "missed, with an error in a change of 0.63 eV, where 0.5 was allowed and predicting no change gives 1.03", "least_change_taken_as_resolved": "0.65 eV"}}, "failed": {"barrier for electrons": "an error in a change of 1.63 eV, against a bar of 0.50 and 1.60 for predicting no change"}}, "known_limit": "Against 12 measured cases on GaN and SiC, ten of this method's conduction edges were within about 0.8 eV, as often high as low. MgO's was about 3 eV too low, and that of an oxide of Al and Ti 1.5 eV too high. So a change in the barrier for electrons between insulators was no better than predicting none.", "caveats": ["By our own rule, a cell is partly crystallised if its cations' strongest Bragg peak is over half a perfect crystal's. Glassy ones have 0.15 to 0.4 of it, and some lie between.", "The hybrid's gaps of these glasses can miss those of real films by about 2 eV either way. Silica's is 9.9 eV against a measured 8.9 (Afanas'ev and Stesmans, 2000), and MgO's barriers on GaN are 2.3 eV for holes and 0.1 for electrons, against a measured 1.2 and 2.8 (Supardan and colleagues, 2019)."], "quench_ps": 14.1, "partly_crystallised": false, "density_g_cm3": 7.307, "optical_permittivity_zz": 3.975, "gap_ev": {"r2scan": 4.189, "hse06": 5.258, "dielectric_dependent_pbe0": 6.018, "dielectric_dependent_pbe0_with_vibrations": 5.548}, "cations": {"Hf": {"anions_around": 5.889, "median_bond_angstrom": 2.082}, "La": {"anions_around": 7.222, "median_bond_angstrom": 2.51}}, "largest_force_left_ev_angstrom": 0.033, "structure_from_learned_potential": {"lattice_angstrom": [[11.493, 0.0, 0.0], [0.0, 11.493, 0.0], [0.0, 0.0, 11.493]], "sites_fractional": [["O", 0.358, 0.4041, 0.807], ["La", 0.4788, 0.6499, 0.1024], ["O", 0.9543, 0.388, 0.5464], ["O", 0.0285, 0.5537, 0.1198], ["La", 0.1732, 0.5021, 0.5703], ["La", 0.354, 0.2335, 0.4909], ["O", 0.562, 0.8207, 0.058], ["La", 0.747, 0.2219, 0.4088], ["O", 0.1137, 0.0644, 0.1671], ["O", 0.4599, 0.6419, 0.4915], ["Hf", 0.6083, 0.2997, 0.6717], ["O", 0.796, 0.6432, 0.7054], ["O", 0.6438, 0.0149, 0.9596], ["O", 0.7537, 0.4149, 0.6768], ["O", 0.1269, 0.3787, 0.3723], ["Hf", 0.9085, 0.688, 0.0795], ["Hf", 0.6444, 0.8388, 0.9011], ["Hf", 0.331, 0.7638, 0.4843], ["O", 0.2926, 0.0557, 0.6681], ["Hf", 0.5059, 0.2037, 0.2396], ["O", 0.796, 0.7906, 0.9777], ["O", 0.5825, 0.9254, 0.5412], ["La", 0.2302, 0.9855, 0.2974], ["Hf", 0.9944, 0.1748, 0.1569], ["O", 0.9022, 0.5988, 0.4044], ["O", 0.1594, 0.1059, 0.4626], ["O", 0.5773, 0.3553, 0.511], ["O", 0.7608, 0.4127, 0.3468], ["O", 0.8606, 0.0917, 0.0889], ["La", 0.7238, 0.2068, 0.0011], ["La", 0.7981, 0.9659, 0.5662], ["O", 0.8767, 0.3145, 0.8916], ["Hf", 0.9757, 0.423, 0.9914], ["O", 0.4433, 0.8902, 0.855], ["O", 0.681, 0.2438, 0.2123], ["O", 0.8357, 0.3746, 0.1045], ["O", 0.6344, 0.8139, 0.2963], ["O", 0.9806, 0.8838, 0.6233], ["O", 0.2464, 0.6202, 0.7421], ["La", 0.9519, 0.4498, 0.2804], ["La", 0.9735, 0.7381, 0.7765], ["Hf", 0.5617, 0.9567, 0.3717], ["Hf", 0.1936, 0.7463, 0.1182], ["O", 0.5868, 0.4673, 0.0355], ["O", 0.11, 0.4311, 0.8696], ["O", 0.339, 0.4392, 0.0309], ["La", 0.6129, 0.7274, 0.6213], ["O", 0.0726, 0.316, 0.0952], ["Hf", 0.5253, 0.495, 0.4191], ["La", 0.2299, 0.2216, 0.78], ["O", 0.0536, 0.7578, 0.0063], ["O", 0.2986, 0.8793, 0.1105], ["O", 0.9504, 0.2314, 0.3142], ["O", 0.004, 0.6198, 0.6167], ["O", 0.9138, 0.1485, 0.5271], ["O", 0.3916, 0.8051, 0.6454], ["O", 0.3562, 0.4324, 0.4389], ["La", 0.712, 0.5231, 0.8611], ["Hf", 0.6795, 0.4333, 0.1911], ["O", 0.1678, 0.8635, 0.7679], ["O", 0.6881, 0.8905, 0.7387], ["O", 0.709, 0.1645, 0.6569], ["Hf", 0.2578, 0.517, 0.8873], ["O", 0.5864, 0.6805, 0.8379], ["O", 0.1246, 0.8092, 0.2617], ["O", 0.2008, 0.6529, 0.4513], ["O", 0.1905, 0.8793, 0.4977], ["Hf", 0.1359, 0.9834, 0.6331], ["La", 0.4349, 0.0068, 0.0248], ["O", 0.7343, 0.02, 0.364], ["O", 0.6843, 0.5825, 0.4904], ["O", 0.1784, 0.2992, 0.5954], ["O", 0.5063, 0.3848, 0.2658], ["O", 0.372, 0.179, 0.9056], ["La", 0.4913, 0.0145, 0.6972], ["O", 0.2981, 0.6231, 0.1918], ["Hf", 0.3113, 0.7793, 0.7997], ["O", 0.5323, 0.0273, 0.2051], ["La", 0.0196, 0.7661, 0.4352], ["O", 0.5935, 0.5823, 0.2753], ["O", 0.333, 0.2107, 0.2744], ["O", 0.3033, 0.6804, 0.9551], ["O", 0.7885, 0.5839, 0.1771], ["O", 0.8949, 0.5743, 0.9314], ["La", 0.9054, 0.2542, 0.7047], ["Hf", 0.0544, 0.242, 0.4653], ["La", 0.2761, 0.4186, 0.2384], ["Hf", 0.8463, 0.5375, 0.569], ["O", 0.8669, 0.7835, 0.2277], ["Hf", 0.7441, 0.6818, 0.3346], ["O", 0.6025, 0.3299, 0.8479], ["O", 0.3984, 0.8793, 0.3744], ["O", 0.5274, 0.1372, 0.4072], ["O", 0.0615, 0.1152, 0.7271], ["O", 0.5145, 0.2175, 0.0636], ["Hf", 0.4538, 0.3324, 0.9474], ["O", 0.4566, 0.2164, 0.6683], ["La", 0.7403, 0.9329, 0.1569], ["O", 0.7952, 0.7876, 0.4774]]}, "structure_after_r2scan": {"lattice_angstrom": [[11.375, -0.157, 0.056], [-0.157, 11.506, 0.061], [0.056, 0.061, 11.672]], "sites_fractional": [["O", 0.3642, 0.4062, 0.8108], ["La", 0.4792, 0.6433, 0.097], ["O", 0.9587, 0.3886, 0.5541], ["O", 0.0315, 0.5584, 0.1151], ["La", 0.1737, 0.5016, 0.5703], ["La", 0.3596, 0.2386, 0.4894], ["O", 0.5616, 0.8185, 0.0537], ["La", 0.7412, 0.2225, 0.4109], ["O", 0.1045, 0.0693, 0.1835], ["O", 0.4612, 0.6422, 0.491], ["Hf", 0.6029, 0.2989, 0.6748], ["O", 0.7942, 0.6403, 0.7015], ["O", 0.6481, 0.0146, 0.957], ["O", 0.7521, 0.4123, 0.6742], ["O", 0.1257, 0.3807, 0.3731], ["Hf", 0.9087, 0.6908, 0.0749], ["Hf", 0.6436, 0.8378, 0.8972], ["Hf", 0.334, 0.765, 0.4857], ["O", 0.293, 0.0498, 0.6713], ["Hf", 0.5041, 0.1999, 0.2387], ["O", 0.7963, 0.7887, 0.9717], ["O", 0.5831, 0.9181, 0.5352], ["La", 0.2301, 0.9859, 0.2998], ["Hf", 0.9905, 0.1809, 0.1653], ["O", 0.9043, 0.5979, 0.404], ["O", 0.1515, 0.1032, 0.469], ["O", 0.5661, 0.356, 0.5167], ["O", 0.7577, 0.4138, 0.3496], ["O", 0.8607, 0.0966, 0.0888], ["La", 0.7233, 0.2107, 0.0051], ["La", 0.7985, 0.9649, 0.5616], ["O", 0.8708, 0.3252, 0.8908], ["Hf", 0.9782, 0.4253, 0.9941], ["O", 0.4442, 0.8914, 0.8516], ["O", 0.68, 0.2452, 0.2134], ["O", 0.841, 0.3723, 0.1091], ["O", 0.6365, 0.8132, 0.2943], ["O", 0.9789, 0.8845, 0.6206], ["O", 0.247, 0.617, 0.7434], ["La", 0.9547, 0.4538, 0.2785], ["La", 0.9747, 0.74, 0.7734], ["Hf", 0.5647, 0.9537, 0.3676], ["Hf", 0.1933, 0.7475, 0.1202], ["O", 0.5942, 0.4614, 0.0369], ["O", 0.1138, 0.4241, 0.8743], ["O", 0.3451, 0.4448, 0.0313], ["La", 0.6116, 0.7224, 0.6224], ["O", 0.0749, 0.3227, 0.1042], ["Hf", 0.5268, 0.4968, 0.4188], ["La", 0.2372, 0.2194, 0.7754], ["O", 0.0552, 0.7662, 0.0095], ["O", 0.2951, 0.8863, 0.1126], ["O", 0.9465, 0.236, 0.3201], ["O", 0.0045, 0.6215, 0.6152], ["O", 0.9068, 0.1529, 0.5306], ["O", 0.3938, 0.8023, 0.646], ["O", 0.3548, 0.4349, 0.4352], ["La", 0.7154, 0.5198, 0.8592], ["Hf", 0.6808, 0.4325, 0.1934], ["O", 0.1634, 0.8578, 0.7631], ["O", 0.6875, 0.8898, 0.7352], ["O", 0.6967, 0.1622, 0.655], ["Hf", 0.2615, 0.5161, 0.8877], ["O", 0.5859, 0.6773, 0.8395], ["O", 0.1247, 0.8061, 0.2629], ["O", 0.2034, 0.6537, 0.4519], ["O", 0.195, 0.8802, 0.4989], ["Hf", 0.1349, 0.9871, 0.628], ["La", 0.4372, 0.0057, 0.0218], ["O", 0.7366, 0.0219, 0.3623], ["O", 0.6848, 0.5822, 0.4897], ["O", 0.1832, 0.2997, 0.5917], ["O", 0.507, 0.3811, 0.2693], ["O", 0.3621, 0.1823, 0.9172], ["La", 0.4959, 0.011, 0.69], ["O", 0.2987, 0.6228, 0.189], ["Hf", 0.3085, 0.7788, 0.7973], ["O", 0.5317, 0.0253, 0.2042], ["La", 0.0227, 0.7648, 0.4399], ["O", 0.5945, 0.5818, 0.2732], ["O", 0.3307, 0.2072, 0.2783], ["O", 0.3021, 0.6823, 0.9532], ["O", 0.794, 0.5815, 0.179], ["O", 0.8993, 0.575, 0.9306], ["La", 0.9014, 0.2526, 0.7084], ["Hf", 0.0526, 0.2434, 0.4683], ["La", 0.2764, 0.4163, 0.2377], ["Hf", 0.8468, 0.5363, 0.5682], ["O", 0.8646, 0.7857, 0.2193], ["Hf", 0.7472, 0.684, 0.3308], ["O", 0.6008, 0.3268, 0.8482], ["O", 0.3983, 0.877, 0.3707], ["O", 0.5273, 0.1337, 0.4052], ["O", 0.0594, 0.1172, 0.7222], ["O", 0.5136, 0.216, 0.0657], ["Hf", 0.4534, 0.3321, 0.9512], ["O", 0.4481, 0.2153, 0.6737], ["La", 0.7405, 0.9316, 0.1504], ["O", 0.8003, 0.7887, 0.4705]]}, "run_times": ["r²SCAN and HSE06 on the channel's crystal in our DFT code (8 atoms): 8 s on 16 vCPUs (Intel Xeon).", "melt, quench and vibrations of the glass with PET-MAD, 6 runs (99 atoms): 818 to 2,254 s each on 4 vCPUs (AMD EPYC, Intel Xeon).", "r²SCAN relaxation of the glass in our DFT code, 6 runs (99 atoms): 129 to 934 s each on 16 vCPUs (AMD EPYC, Intel Xeon).", "levels of the glass in our DFT code, once with HSE06 and twice with dielectric-dependent PBE0, 6 runs (99 atoms): 466 to 1,230 s each on 16 vCPUs (AMD EPYC, Intel Xeon).", "melt and quench of the insulator on the channel with PET-MAD, 10 runs (268 atoms): 567 to 1,858 s each on 16 vCPUs (AMD EPYC, Intel Xeon).", "r²SCAN relaxation of the stack in our DFT code, 10 runs (364 atoms): 276 to 1,226 s each on 16 vCPUs (AMD EPYC, Intel Xeon)."]}